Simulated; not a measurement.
{"formula": "RbGe3TaO9", "space_group": "P-6c2", "property": "spin–orbit splittings at the band edges", "method": {"name": "r²SCAN with spin–orbit coupling", "program": "dft", "known_error": "In our tests on 11 semiconductors with no atom heavier than tellurium, r²SCAN's split-off energies were typically 5% under the measured ones (in Carrier and Wei, arXiv:cond-mat/0403409), while its gaps are usually too narrow, and its spin splittings have had only one test against measurement (Sakano et al., arXiv:1205.3005)."}, "notes": ["The bands, and so the gap, were made self-consistent with spin–orbit coupling, with no atom moved.", "The remaining notes are on the crystal's structure and ground state.", "In a wide-gap oxide of Ti, V, Nb, Ta, Mo or W, the gap in r²SCAN is typically 0 to 15% below the measured edge of absorption, by our tests."], "values": {"r²SCAN_gap_without_the_coupling_eV": 4.35, "r²SCAN_gap_with_the_coupling_eV": 4.35, "valence_top_at": "M", "conduction_bottom_at": "Γ", "valence_spin_splitting_meV": 0, "valence_spin_splitting_coefficient_α_eV_Å": "under 0.05", "conduction_spin_splitting_meV": 0, "conduction_spin_splitting_coefficient_α_eV_Å": "under 0.05"}, "structure": {"cell": {"a": 7.071, "c": 10.194}, "sites": [["Rb", "2a", 0, 0, 0], ["Ge", "6k", 0.4539, 0.0441, 0.25], ["Ta", "2c", "1/3", "2/3", 0], ["O", "6k", 0.4031, 0.2641, 0.25], ["O", "12l", 0.1059, 0.4355, 0.1104]], "relaxed_in": "r²SCAN", "starting_structure": "a measured one from the Crystallography Open Database"}, "ground_state": {"method": "r²SCAN", "program": "dft", "energy_above_hull_meV_per_atom": 7, "magnetic_order": "none"}, "notes_on_the_results": {"notes": ["Without the coupling, neither edge is a threefold level that lies clear of the other bands, so no split-off energy is given.", "Spins at the valence edge: the band's two branches lie within 1 meV of each other. Near M they have no splitting that is linear in k, or one with a coefficient under 0.05 eV Å.", "Spins at the conduction edge: the band's two branches lie within 1 meV of each other. Near Γ they have no splitting that is linear in k, or one with a coefficient under 0.05 eV Å."]}, "run_times": {"this_property": ["r²SCAN+SOC single point with band energies (28 atoms, 48 k-points, with a search for the band edges over many further k-points): 97 s on 16 vCPUs (AMD EPYC)."]}}